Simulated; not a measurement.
{"formula": "Tl2GeSe3", "space_group": "P-1", "property": "point defect", "of": {"defect": "Se on Tl's site", "site": ["Tl", "2i", 0.1126, 0.4422, 0.3322]}, "method": {"name": "HSE06 supercell at one k-point, with the atoms held where r²SCAN+rVV10 left them after a search in PBEsol, and corrected for its size", "program": "VASP 6.6.1, with our DFT code for the band gap and the permittivities, and pydefect 0.10.1 for the correction"}, "notes": ["Charges from +3 to −1 were calculated, in a supercell of 48 atoms whose images lie 11.2 Å apart. There, at one mean-value k-point, away from Γ, VASP relaxed 20 defect structures with PBEsol, and then, with r²SCAN+rVV10, the best at each charge that the defect held. A relaxation stops, often at its first step in the second functional, once it is predicted to gain under 4 meV more in the first or 8 meV in the second, and that gain is counted. One that runs out of steps may have up to 50 meV left. The size correction (after Kumagai and Oba) uses a static permittivity of 15 to 28 by axis. Of two sites it is on the one that is lowest at a charge of +3, by 0.17 eV in PBEsol. Its other charges were started only there, and on another site its levels may differ.", "Only the nearest neighbours are listed, so longer bonds may be left out.", "The remaining notes are on the crystal's structure and ground state.", "The gap in r²SCAN+rVV10 is typically 20 to 30% too narrow, by our tests."], "structure": {"cell": {"a": 6.893, "b": 6.885, "c": 8.728, "alpha": 91.09, "beta": 110.97, "gamma": 113.61}, "sites": [["Tl", "2i", 0.1126, 0.4422, 0.3322], ["Tl", "2i", 0.2503, 0.1778, 0.8938], ["Ge", "2i", 0.4318, 0.0483, 0.3126], ["Se", "2i", 0.2245, 0.9656, 0.4932], ["Se", "2i", 0.2357, 0.7755, 0.0794], ["Se", "2i", 0.4842, 0.6025, 0.7353]], "relaxed_in": "r²SCAN+rVV10", "starting_structure": "a calculated one from the Materials Project"}, "values": {"host_band_gap_eV": 1.6, "stable_charges": [1, -1], "transition_levels": [{"charges": "+1/-1", "above_valence_band_eV": 0.81, "below_conduction_band_eV": 0.78}]}, "ground_state": {"method": "r²SCAN+rVV10", "program": "our DFT code", "energy_above_hull_meV_per_atom": 0, "magnetic_order": "none"}, "notes_on_the_results": {"notes": ["VASP then ran HSE06 on three of the defect's structures and on the perfect cell, with the atoms held. Those are the states that were stable in r²SCAN or might become so, and the hybrid hasn't tested any other charge. The valence-band top is the perfect cell's highest level, moved by r²SCAN's step from its k-point to the true top, and the gap of 1.6 eV is HSE06's by our DFT code. These values leave out spin–orbit coupling, which narrows the ground state's gap by 0.04 eV.", "As the Fermi level rises through the gap, the defect's charge goes from +1 to −1. (+1/−1) lies 0.81 eV above the valence-band top and 0.78 eV below the conduction-band bottom. It takes more than one electron at once (negative U), and there the charge 0 lies 0.18 eV higher.", "Counting from the valence-band top, the study from r²SCAN+rVV10's energies, in the same gap, has (+1/−1) at 0.65 eV.", "At a charge of +1, it has 5 Se at 2.36 to 3.65 Å, where Tl had 8 Se at 3.17 to 3.84 Å (of which 3 Se are now 4.09 to 4.80 Å away), and lies 1.1 Å off the site. At a charge of −1, it has 4 Se at 2.39 to 3.81 Å, where Tl had 8 Se at 3.17 to 3.84 Å (of which 4 Se are now 3.72 to 5.35 Å away), and lies 1.9 Å off the site."], "on_the_method": {"known_error": "This sort of defect wasn't checked systematically, but donors' levels deeper than 0.1 eV were 0.3 eV from measured ones on average, and anion vacancies' 0.5 eV."}}, "run_times": {"this_property": ["Our DFT code, r²SCAN single point (12 atoms, 36 k-points): 15 s on 4 vCPUs (AMD EPYC).", "Our DFT code, r²SCAN single point (12 atoms, 120 k-points): 12 s on 16 vCPUs (AMD EPYC).", "Our DFT code, r²SCAN single point with band energies, 3 runs (12 atoms, 36 k-points): from 11 s (bands at 75 k-points) to 15 s (bands at 106 k-points) on 16 vCPUs (AMD EPYC), summing to 39 s.", "Our DFT code, HSE06 single point with band energies (12 atoms, 48 k-points, bands at 5 k-points): 2.6 min on 32 vCPUs (Intel Xeon).", "Our DFT code, r²SCAN single point with band energies (12 atoms, 60 k-points, bands at 4 k-points): 34 s on 4 vCPUs (Intel Xeon).", "Our DFT code, r²SCAN DFPT Γ-point phonons, permittivity and Born charges with their ground state (12 atoms, 80 k-points, 180-point k-mesh for the density and further k-points of its own for the field's response): 2.4 min on 16 vCPUs (AMD EPYC).", "Our DFT code, r²SCAN DFPT Γ-point phonons with their ground state (12 atoms, 280 k-points): 3.2 min on 16 vCPUs (AMD EPYC).", "pydefect, finite-size charge corrections, 22 runs: 2 to 4 s each on 4 vCPUs, summing to 59 s.", "Its runs, timed or not, include those on the perfect crystal, and the semilocal search for the defect's structures."]}}